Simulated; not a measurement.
{"formula": "Cu2Pt(NH3)2(CN)6", "space_group": "P-3m1", "property": "phonon spectrum", "method": {"name": "harmonic phonons by finite displacements in r²SCAN+rVV10", "program": "Our DFT code for the forces and phonopy 4.13 for the interpolation, with our own scripts for the force constants and sums", "known_error": "In our tests of r²SCAN, 11 of 136 crystals with a measured structure had an imaginary mode, and in 7 crystals whose lowest mode was at 20i to 73i cm⁻¹, VASP's lay within 9 cm⁻¹ of it."}, "notes": ["The LO–TO splitting is from Born charges and ε∞ found by perturbation theory in our DFT code with r²SCAN.", "The zone's boundary is listed only where a wave doubles the cell.", "A negative frequency is an imaginary one.", "The values leave out spin–orbit coupling.", "The remaining notes are on the crystal's structure and ground state.", "The gap in r²SCAN+rVV10 is typically 20 to 30% too narrow, by our tests."], "caution": "Some of these results are doubtful; see the notes after them.", "structure": {"cell": {"a": 7.713, "c": 5.727}, "sites": [["Cu", "2d", "1/3", "2/3", 0.4195], ["Pt", "1a", 0, 0, 0], ["C", "6i", 0.1242, 0.8758, 0.1979], ["N", "2d", "1/3", "2/3", 0.7777], ["N", "6i", 0.1992, 0.8008, 0.2988], ["H", "6i", 0.4035, 0.5965, 0.8458]], "relaxed_in": "r²SCAN+rVV10", "starting_structure": "a calculated one from the Materials Cloud three-dimensional crystals database, as copied in the data set Massive Atomic Diversity"}, "values": {"has_imaginary_modes": null, "highest_frequency_cm-1": 3561, "optical_frequencies_at_gamma_cm-1": [36, 46, 46, 54, 54, 84, 84, 93, 107, 107, 131, 134, 144, 144, 155, 155, 163, 163, 202, 202, 218, 220, 220, 228, 309, 309, 309, 369, 372, 429, 429, 429, 436, 436, 437, 465, 465, 465, 486, 486, 500, 500, 509, 523, 523, 538, 538, 564, 1190, 1199, 1642, 1642, 1650, 1650, 2220, 2220, 2232, 2232, 2239, 2266, 3454, 3454, 3558, 3558, 3561, 3561], "frequencies_at_zone_boundary_cm-1": {"A": [-35, -35, 26, 26, 44, 44, 50, 64, 92, 95, 95, 103, 114, 125, 136, 144, 144, 156, 156, 162, 162, 209, 209, 215, 215, 219, 245, 309, 309, 310, 366, 367, 429, 429, 429, 436, 436, 437, 468, 468, 469, 484, 484, 500, 500, 509, 527, 527, 536, 536, 564, 1188, 1206, 1642, 1642, 1650, 1650, 2218, 2218, 2234, 2234, 2239, 2268, 3454, 3454, 3558, 3558, 3561, 3561], "L": [4, 10, 18, 40, 45, 54, 58, 80, 100, 107, 114, 120, 128, 128, 134, 138, 144, 147, 148, 159, 159, 176, 176, 203, 214, 220, 226, 309, 325, 332, 366, 372, 422, 424, 430, 433, 437, 439, 464, 476, 478, 480, 484, 506, 508, 509, 521, 531, 538, 543, 556, 1192, 1198, 1643, 1644, 1645, 1650, 2218, 2222, 2234, 2239, 2242, 2254, 3454, 3454, 3558, 3559, 3560, 3560], "M": [19, 32, 45, 50, 54, 60, 66, 73, 101, 103, 104, 119, 122, 122, 126, 138, 142, 150, 150, 153, 159, 178, 178, 207, 208, 208, 222, 309, 326, 331, 371, 375, 423, 424, 430, 434, 437, 440, 464, 474, 478, 481, 483, 499, 505, 509, 526, 527, 538, 549, 556, 1192, 1195, 1643, 1644, 1645, 1652, 2218, 2220, 2231, 2238, 2244, 2255, 3454, 3454, 3558, 3559, 3560, 3560]}, "dispersion_cm-1": {"(ζ, 0, 0)": {"ζ = 0": [0, 0, 0, 36, 46, 46, 54, 73, 84, 84, 93, 107, 107, 131, 134, 144, 144, 155, 155, 163, 163, 202, 202, 218, 220, 221, 228, 309, 309, 309, 369, 372, 429, 429, 429, 436, 436, 437, 465, 465, 468, 486, 486, 500, 500, 509, 523, 529, 538, 538, 564, 1190, 1199, 1642, 1642, 1650, 1652, 2220, 2224, 2232, 2232, 2239, 2266, 3454, 3454, 3558, 3559, 3561, 3561], "ζ = 1/4*": [13, 18, 35, 49, 52, 53, 61, 71, 89, 96, 98, 105, 111, 119, 129, 145, 150, 151, 157, 159, 161, 197, 201, 204, 205, 215, 223, 309, 319, 321, 370, 374, 425, 426, 429, 435, 437, 439, 465, 469, 476, 483, 485, 492, 500, 520, 525, 526, 539, 543, 560, 1190, 1197, 1643, 1643, 1648, 1652, 2220, 2223, 2230, 2231, 2244, 2261, 3454, 3454, 3558, 3559, 3560, 3560], "ζ = 1/2": [19, 32, 45, 50, 54, 60, 66, 73, 101, 103, 104, 119, 122, 122, 126, 138, 142, 150, 150, 153, 159, 178, 178, 207, 208, 208, 222, 309, 326, 331, 371, 375, 423, 424, 430, 434, 437, 440, 464, 474, 478, 481, 483, 499, 505, 509, 526, 527, 538, 549, 556, 1192, 1195, 1643, 1644, 1645, 1652, 2218, 2220, 2231, 2238, 2244, 2255, 3454, 3454, 3558, 3559, 3560, 3560]}, "(ζ, ζ, 0)": {"ζ = 0": [0, 0, 0, 36, 46, 46, 54, 73, 84, 84, 93, 107, 107, 131, 134, 144, 144, 155, 155, 163, 163, 202, 202, 218, 220, 221, 228, 309, 309, 309, 369, 372, 429, 429, 429, 436, 436, 437, 465, 465, 468, 486, 486, 500, 500, 509, 523, 529, 538, 538, 564, 1190, 1199, 1642, 1642, 1650, 1652, 2220, 2224, 2232, 2232, 2239, 2266, 3454, 3454, 3558, 3559, 3561, 3561], "ζ = 1/24*": [-2, 7, 12, 39, 46, 46, 54, 73, 84, 85, 93, 106, 108, 129, 134, 144, 145, 154, 155, 163, 163, 202, 202, 217, 218, 220, 226, 310, 310, 311, 369, 373, 428, 429, 429, 436, 436, 438, 465, 465, 469, 486, 486, 498, 500, 511, 523, 529, 539, 539, 564, 1190, 1199, 1642, 1642, 1650, 1652, 2220, 2224, 2230, 2232, 2240, 2266, 3454, 3454, 3558, 3559, 3561, 3561], "ζ = 1/3*": [31, 34, 34, 47, 61, 62, 62, 101, 102, 102, 106, 106, 113, 113, 127, 139, 139, 143, 161, 164, 164, 182, 182, 193, 207, 207, 210, 323, 323, 328, 373, 373, 423, 425, 425, 436, 436, 441, 464, 478, 478, 481, 486, 486, 507, 521, 521, 521, 546, 546, 556, 1193, 1193, 1643, 1645, 1645, 1651, 2218, 2224, 2224, 2244, 2244, 2252, 3454, 3454, 3558, 3560, 3560, 3561], "ζ = 1/2": [19, 32, 45, 50, 54, 60, 66, 73, 101, 103, 104, 119, 122, 122, 126, 138, 142, 150, 150, 153, 159, 178, 178, 207, 208, 208, 222, 309, 326, 331, 371, 375, 423, 424, 430, 434, 437, 440, 464, 474, 478, 481, 483, 499, 505, 509, 526, 527, 538, 549, 556, 1192, 1195, 1643, 1644, 1645, 1652, 2218, 2220, 2231, 2238, 2244, 2255, 3454, 3454, 3558, 3559, 3560, 3560]}, "(0, 0, ζ)": {"ζ = 0": [0, 0, 0, 36, 46, 46, 54, 54, 84, 84, 93, 107, 107, 133, 134, 144, 144, 155, 155, 163, 163, 202, 202, 218, 220, 220, 236, 309, 309, 309, 369, 373, 429, 429, 429, 436, 436, 437, 465, 465, 469, 486, 486, 500, 500, 509, 523, 523, 538, 538, 564, 1190, 1205, 1642, 1642, 1650, 1650, 2220, 2220, 2232, 2232, 2239, 2266, 3454, 3454, 3558, 3558, 3561, 3561], "ζ = 1/4*": [15, 15, 20, 20, 36, 48, 48, 50, 91, 91, 92, 106, 111, 130, 134, 143, 143, 155, 155, 163, 163, 205, 205, 218, 218, 218, 240, 310, 310, 310, 368, 370, 429, 429, 429, 436, 436, 437, 467, 467, 469, 485, 485, 500, 500, 509, 522, 522, 540, 540, 565, 1189, 1206, 1642, 1642, 1650, 1650, 2219, 2219, 2233, 2233, 2239, 2267, 3454, 3454, 3558, 3558, 3561, 3561], "ζ = 1/2": [-35, -35, 26, 26, 44, 44, 50, 64, 92, 95, 95, 103, 114, 125, 136, 144, 144, 156, 156, 162, 162, 209, 209, 215, 215, 219, 245, 309, 309, 310, 366, 367, 429, 429, 429, 436, 436, 437, 468, 468, 469, 484, 484, 500, 500, 509, 527, 527, 536, 536, 564, 1188, 1206, 1642, 1642, 1650, 1650, 2218, 2218, 2234, 2234, 2239, 2268, 3454, 3454, 3558, 3558, 3561, 3561]}}, "density_of_states": {"bin_width_cm-1": 200, "percent_of_modes": [32, 14, 28, 0, 0, 2, 0, 0, 6, 0, 0, 9, 0, 0, 0, 0, 0, 9], "percent_imaginary": 0.5}, "mean_frequency_cm-1": null, "zero_point_energy_meV_per_atom": null, "vibrational_entropy_J_per_K_mol_atoms": null, "isochoric_heat_capacity_J_per_K_mol_atoms": null}, "ground_state": {"method": "r²SCAN+rVV10", "program": "our DFT code", "energy_above_hull_meV_per_atom": 263, "magnetic_order": "none"}, "notes_on_the_results": {"notes": ["The force constants are from frozen waves at 4 distinct wavevectors, on a superlattice that is at least 11 Å across. One more wave was calculated, where the interpolation was imaginary. 2 further waves were calculated apart, and the interpolation doesn't use them.", "It isn't settled whether any mode is imaginary. The lowest calculated mode is 35i cm⁻¹ at A. That mode's stiffness is within the calculation's noise of zero. It has 65% of its kinetic energy on N and 21% on H, and moves the atoms mostly perpendicular to c. H moves furthest.", "The optical frequencies at Γ are without the shift of the longitudinal modes, which takes none above the highest.", "The sums over the modes don't count as values, since they need every mode to be real, which is in doubt. With every imaginary mode, which is 0.5% of all, taken as a real one of the same size, the sums over the zone give a mean frequency of 836 cm⁻¹, a zero-point energy of 155.5 meV per atom, and at 298 K an entropy of 20.7 and a heat capacity of 15.4 J/(K·mol of atoms). The lowest gap in the spectrum runs from 165 to 175 cm⁻¹.", "The dispersion's lines are in the reciprocal axes of the conventional cell, and run from Γ up to the wave that doubles the primitive cell. A point with * is interpolated, which is least sure for the lowest branches, and can make a real mode imaginary. At ζ = 0 the longitudinal modes have their shift for that direction. Here the interpolation may well make the lowest modes too soft.", "The remaining notes are on the crystal's structure and ground state.", "The crystal's relaxation moved far from the starting structure."]}, "run_times": {"this_property": ["Our DFT code, r²SCAN+rVV10 single point (23 atoms, 96 k-points): 17 s on 4 vCPUs (AMD EPYC).", "Our DFT code, r²SCAN+rVV10 single point, 117 runs: from 10 s (23 atoms, 96 k-points) to 2.0 min (138 atoms, 3×3×3 k-mesh) on 16 vCPUs, summing to 63 min.", "Our DFT code, r²SCAN DFPT permittivity and Born charges with their ground state (23 atoms, 60 k-points, further k-points of its own for the field's response): 12 s on 16 vCPUs (AMD EPYC).", "phonopy, phonon spectrum and thermal properties from given force constants (23 atoms): 5 s on 4 vCPUs (AMD EPYC).", "phonopy, phonon density of states from given force constants (23 atoms): 5 s on 4 vCPUs (Intel Xeon).", "phonopy, phonon dispersion from given force constants (23 atoms): 2 s on 4 vCPUs (Intel Xeon).", "Together these used 17 vCPU-hours."]}}